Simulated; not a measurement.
{"formula": "PbPtNpO6", "space_group": "P-31c", "property": "orbital make-up of the electronic states", "method": {"name": "r²SCAN, with Löwdin's projections of the states", "program": "our DFT code", "known_error": "In our tests on 61 crystals, our DFT code and VASP agreed within 0.05 eV on a centre and 1 point on a share nine times in ten, but another choice of orbitals often changes a share by 10 to 60% of itself, and typically moves a centre by 0.1 eV, or by 0.3 for an early metal's d and 0.7 for a metal's p."}, "notes": ["Our DFT code projects the states on free atoms' orbitals, made orthogonal by Löwdin's method, and our own script averages over energy, so counts and shares are approximate.", "A shell's centre is the mean energy of the middle 80% of its filled states, over all its element's atoms, and its marks are the means around their 10% and 90% points. Its count includes its share of the bonds, so a formally empty shell has one too.", "What a shell has below the lowest energy that is counted, as in the 2s bands of N, O and F, is left out, so its count can be short.", "Energies are from the valence-band top, and states are counted down to −12 eV, or −17 for Pb 6s. A shell may have gaps between its marks, so its centre is a mean and needn't be a level. Weight in a distant band can pull a mark far out, and the centre too.", "In reality the 5f states of Np are much changed by spin–orbit coupling and by correlation, which are left out, so their figures are only a rough guide.", "The shares of the highest filled and the lowest empty state are means over any states that are degenerate with them. Those within 0.3 eV can differ, since a flatter band nearby can outweigh that state.", "The rest of the states lies in shells that aren't named, such as most elements' outer s, or in no orbital, as between the atoms. Most metals' empty p shells aren't projected on, so their neighbours' counts and shares take in part of that weight.", "The d shell of Np is wide enough to take in part of the neighbours' states, so its weight in the filled states can be too high.", "These states are calculated without spin–orbit coupling, which would split Pb 6p and Pt 5d.", "The remaining notes are on the crystal's structure and ground state.", "A partly filled 5f shell has several states in r²SCAN, and a calculation can end in one that is up to 0.1 eV per atom above the lowest, with another gap and another ranking of the magnetic orders.", "The ground state's moments on neptunium are the spins alone, without the orbital moments that spin–orbit coupling brings. The real moments on neptunium, and their order, may be quite different, or they may vanish.", "r²SCAN puts the filled 5f levels of neptunium too high and the empty ones too low, so the real gap may be much wider than r²SCAN's, as it was by 1.5 to 2 eV in our tests of three dioxides.", "With spin–orbit coupling a gap in r²SCAN is usually too narrow, so it needn't be nearer the real one than the gap without.", "r²SCAN can choose the wrong magnetic order, or give one to a crystal that really has none."], "caution": "The crystal's structure or ground state is in some doubt; see the notes after the results.", "values": {"filled_shells": {"Pb 6s": {"electrons_per_atom": 1.9, "centre_eV": -5.44, "lower_mark_eV": -7.6, "upper_mark_eV": -0.6}, "Pb 6p": {"electrons_per_atom": 0.8, "centre_eV": -3.59, "lower_mark_eV": -6.1, "upper_mark_eV": -0.8}, "Pt 5d": {"electrons_per_atom": 7.6, "centre_eV": -3.92, "lower_mark_eV": -6.2, "upper_mark_eV": -0.4}, "Np 6d": {"electrons_per_atom": 1.6, "centre_eV": -4.29, "lower_mark_eV": -6.5, "upper_mark_eV": -1.8}, "Np 5f": {"electrons_per_atom": 3.6, "centre_eV": -1.66, "lower_mark_eV": -4.0, "upper_mark_eV": -0.2}, "O 2p": {"electrons_per_atom": 4.6, "centre_eV": -3.18, "lower_mark_eV": -5.9, "upper_mark_eV": -0.9}}, "shares_within_0.3_eV_of_the_valence_band_top_percent": {"Np 5f": 37, "O 2p": 35, "Pt 5d": 18, "Pb 6s": 5, "Np 6d": 1, "Pb 6p": 1, "the rest": 3}, "shares_within_0.3_eV_of_the_conduction_band_bottom_percent": {"Np 5f": 76, "O 2p": 13, "Pt 5d": 8, "Pb 6p": 1, "the rest": 2}, "shares_of_the_highest_filled_state_percent": {"O 2p": 42, "Pt 5d": 18, "Pb 6s": 17, "Np 5f": 17, "Np 6d": 3, "the rest": 3}, "shares_of_the_lowest_empty_state_percent": {"Np 5f": 70, "O 2p": 15, "Pt 5d": 13, "the rest": 2}}, "structure": {"cell": {"a": 5.329, "c": 11.079}, "sites": [["Pb", "2b", 0, 0, 0], ["Pt", "2c", "1/3", "2/3", 0.25], ["Np", "2d", "2/3", "1/3", 0.25], ["O", "12i", 0.0087, 0.3637, 0.1479]], "relaxed_in": "r²SCAN", "starting_structure": "a calculated one from the Alexandria database"}, "ground_state": {"method": "r²SCAN", "program": "our DFT code", "energy_above_hull_meV_per_atom": 54, "magnetic_order": "antiferromagnetic", "kind_of_order_is_decided_in_this_method": false}, "notes_on_the_results": {"notes": ["The remaining notes are on the crystal's structure and ground state.", "The magnetic order is undecided, since the lowest states are too close to rank with confidence.", "The gap depends on the order: in r²SCAN and on the same k-points, another state, with a net moment of 1.0 μB per formula unit, has a gap that is 0.08 eV narrower."]}, "run_times": {"this_property": ["Our DFT code, r²SCAN single point with density of states (18 atoms, 108 k-points, 720-point k-mesh for the density of states, spin-polarised): 1.8 min on 16 vCPUs (Intel Xeon)."]}}